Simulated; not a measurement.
{"formula": "SrRuO3", "space_group": "C2/m", "property": "effective masses", "method": {"name": "r²SCAN without spin–orbit coupling or phonons, as the bare bands' conductivity masses, averaged over each edge's carriers at 300 K", "program": "The DFT code and BoltzTraP2 26.3.1"}, "notes": ["A carrier's mass is the harmonic mean over directions.", "The distance to the next band is the least at one k-point, among the states within 0.1 eV of the edge.", "Values are capped at 50 mₑ. A heavier mass is only rough, and the interpolation's noise can make it far too light.", "Coordinates of k are in the reciprocal axes of the conventional cell."], "caution": "Some of these results are doubtful; see the notes after them.", "structure": {"cell": {"a": 12.265, "b": 3.174, "c": 6.7, "beta": 100.74}, "sites": [["Sr", "4i", 0.0993, 0, 0.3726], ["Ru", "4i", 0.2993, 0, 0.143], ["O", "4i", 0.1404, 0, 0.0014], ["O", "4i", 0.2496, 0, 0.6985], ["O", "4i", 0.433, 0, 0.334]], "relaxed_in": "r²SCAN", "starting_structure": "a calculated one from the Alexandria database"}, "values": {"electron_mass_mₑ": 3.3, "electron_masses_by_direction_mₑ": {"at 19° from [101]": 1.6, "along b": 4.0, "at 14° from [10−1]": 16}, "electron_density_of_states_mass_mₑ": 6.8, "effective_density_of_conduction_states_at_300_K_per_cm3": 4.4e+20, "conduction_bottom_at": "Γ", "distance_to_the_next_conduction_band_eV": 0.0, "hole_mass_mₑ": 2.2, "hole_masses_by_direction_mₑ": {"along b": 0.81, "along c": 11, "normal to the bc plane": "over 50"}, "hole_density_of_states_mass_mₑ": 8.1, "effective_density_of_valence_states_at_300_K_per_cm3": 5.8e+20, "valence_top_at": "near k = (0.05, 0.19, 0.49)", "distance_to_the_next_valence_band_eV": 0.37}, "ground_state": {"method": "r²SCAN", "program": "dft", "energy_above_hull_meV_per_atom": 131, "magnetic_order": "none"}, "notes_on_the_results": {"notes": ["Holes, whose edge lies at a point near k = (0.05, 0.19, 0.49): 0.81 mₑ along b, 11.4 along c and 59 normal to the bc plane, with a harmonic mean of 2.24. Their density-of-states mass, with all bands and valleys, is 8.11 mₑ. At the edge's own wavevector, the next band lies 0.62 eV lower. Among the states within 0.1 eV of the edge, that vertical distance falls to about 0.37 eV.", "HSE06 puts the valence top at zone-boundary point k = (1, 0, −0.5), so the holes' masses may differ from these.", "The gap of these bands, 0.81 eV, is well under HSE06's with spin–orbit coupling, 1.71, but HSE06 can overstate the gaps of such compounds, so either may be the nearer.", "The remaining notes are on the crystal's structure and ground state.", "The crystal lies 131 meV per atom above another structure of this formula, one from the Materials Project in space group Pnma.", "At its size, the gap in r²SCAN is typically 20 to 40% too narrow, by our tests, and can be under half the real one."], "on_the_method": {"known_error": "We have no test on bands as narrow as its electrons', whose masses depend strongly on the functional, and whose real carriers often hop as small polarons."}}, "run_times": {"this_property": ["r²SCAN single point with band energies, 5 runs (10 atoms, 160 k-points): from 5 s (bands at 128 k-points) to 12 s (bands at 320 k-points) on 16 vCPUs (AMD EPYC), summing to 42 s.", "r²SCAN single point with band energies (10 atoms, 160 k-points, bands at 1 k-point): 10 s on 4 vCPUs (AMD EPYC).", "BoltzTraP2, band interpolation and Boltzmann transport (10 atoms, 4 bands, 658 irreducible k-points): 10 s on 4 vCPUs (AMD EPYC).", "Together these used 13 vCPU-minutes."]}}